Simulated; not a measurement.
{"formula": "NdScSi", "space_group": "I4/mmm", "property": "vacancy", "of": {"defect": "Si vacancy", "charge": 0}, "method": {"name": "r²SCAN supercell, relaxed in a fixed cell", "program": "our DFT code", "known_error": "In 25 pure metals the vacancy's energy was 0.3 eV from the measured one on average and up to 1.1 eV off; no alloy or metallic compound was checked, and of magnetic compounds only two oxides, whose O vacancies were 0.3 and 0.9 eV too high."}, "notes": ["It is in a ferromagnetic supercell of 54 atoms that repeats every 12.1 Å.", "The 4f electrons of Nd are held in the core, so their moments are left out, and their number can't change beside a vacancy.", "In the compound the chemical potential of Si is at most its element's, and wherever it is lower, the vacancy costs less by as much.", "The remaining notes are on the crystal's structure and ground state.", "Nd is calculated as trivalent, with its 4f electrons held in the core, so their moment and levels are left out. Its PAW file is pslibrary's, regenerated with an added f projector that was set by agreement with VASP.", "r²SCAN can give a metal moments that are too large, or that the real one lacks, and can choose the wrong order."], "values": {"formation_energy_with_its_atom_put_in_its_element_eV": 3.05, "the_same_with_no_atom_moved_eV": 3.2, "element_as": "Si (space group Fd-3m)", "change_of_net_moment_without_4f_moments_muB": 1.1}, "structure": {"cell": {"a": 4.295, "c": 15.926}, "sites": [["Nd", "4e", 0, 0, 0.1775], ["Sc", "4c", 0, 0.5, 0], ["Si", "4e", 0, 0, 0.379]], "relaxed_in": "r²SCAN", "starting_structure": "a calculated one from the Materials Project"}, "ground_state": {"method": "r²SCAN", "program": "our DFT code", "energy_above_hull_meV_per_atom": 0, "magnetic_order_without_4f_moments": "ferromagnetic"}, "notes_on_the_results": {"notes": ["Relaxing moves the nearest atoms: 4 Sc by 0.09 Å outwards; 5 Nd by 0.05 Å outwards on average.", "A learned potential (PET-OMat) gave DFT its first guess, and found no other low minimum by pushing the atoms around this vacancy."]}, "run_times": {"this_property": ["The learned potential PET-OMat, relaxations of a supercell with a vacancy (53 atoms, 1 defect position): 24 s on 16 vCPUs (AMD EPYC).", "Our DFT code, r²SCAN relaxation in a fixed cell, 2 runs (16 k-points, spin-polarised, 4 steps): 56 s (54 atoms) and 63 s (53 atoms) on 16 vCPUs (AMD EPYC).", "Our DFT code, r²SCAN single point, 3 runs (spin-polarised): from 15 s (6 atoms, 1,125 k-points) to 3.1 min (53 atoms, 5×5×5 k-mesh) on 16 vCPUs (AMD EPYC), summing to 4.3 min.", "Our DFT code, r²SCAN single point (6 atoms, 144 k-points, spin-polarised): 14 s on 4 vCPUs (AMD EPYC).", "Together these used 1.8 vCPU-hours.", "Its runs, timed or not, include those on the perfect crystal, but not any shared ones behind its element's energy."]}}